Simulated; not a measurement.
{"formula": "C10H10N2O2", "space_group": "P2_1/c", "property": "effective masses", "method": {"name": "r²SCAN+rVV10 without spin–orbit coupling or phonons, as the bare bands' conductivity masses, averaged over each edge's carriers at 300 K", "program": "The DFT code and BoltzTraP2 26.3.1"}, "notes": ["A carrier's mass is the harmonic mean over directions.", "The distance to the next band is the least at one k-point, among the states within 0.1 eV of the edge.", "A density-of-states mass gives the effective density of states at 300 K, and can lie under the conductivity mass where a band isn't parabolic.", "Values are capped at 50 mₑ. A heavier mass is only rough, and the interpolation's noise can make it far too light.", "Coordinates of k are in the reciprocal axes of the conventional cell."], "caution": "The crystal's structure or ground state is in some doubt; see the notes after the results.", "values": {"electron_mass_mₑ": 7.8, "electron_masses_by_direction_mₑ": {"along b": 4.7, "along c": 6.2, "along a": "over 50"}, "electron_density_of_states_mass_mₑ": 11, "effective_density_of_conduction_states_at_300_K_per_cm3": 9.3e+20, "conduction_bottom_at": "zone-boundary point k = (0.5, 0.5, 0.5)", "distance_to_the_next_conduction_band_eV": 0.0, "hole_mass_mₑ": 32, "hole_masses_by_direction_mₑ": {"at 4° from the normal to the bc plane": 14, "at 4° from c": "over 50", "along b": "over 50"}, "hole_density_of_states_mass_mₑ": 22, "effective_density_of_valence_states_at_300_K_per_cm3": 2.6e+21, "valence_top_at": "zone-boundary point k = (0.5, 0.5, 0.5)", "distance_to_the_next_valence_band_eV": 0.0}, "structure": {"cell": {"a": 8.679, "b": 7.658, "c": 6.788, "beta": 89.71}, "sites": [["C", "4e", 0.0578, 0.1584, 0.0367], ["C", "4e", 0.1302, 0.008, 0.1032], ["C", "4e", 0.351, 0.5246, 0.0757], ["C", "4e", 0.4134, 0.6433, 0.9407], ["C", "4e", 0.4389, 0.1185, 0.6344], ["H", "4e", 0.1039, 0.2126, 0.5674], ["H", "4e", 0.1618, 0.6586, 0.1172], ["H", "4e", 0.2367, 0.0139, 0.1861], ["H", "4e", 0.3463, 0.7553, 0.894], ["H", "4e", 0.3922, 0.209, 0.7423], ["O", "4e", 0.2068, 0.5422, 0.1521], ["N", "4e", 0.0723, 0.6496, 0.5664]], "relaxed_in": "r²SCAN+rVV10", "starting_structure": "a measured one from the Crystallography Open Database"}, "ground_state": {"method": "r²SCAN+rVV10", "program": "dft", "energy_above_hull_meV_per_atom": 230, "magnetic_order": "none"}, "notes_on_the_results": {"notes": ["Electrons, whose edge lies at the zone-boundary point k = (0.5, 0.5, 0.5): 4.69 mₑ along b, 6.17 along c and 120 along a, with a harmonic mean of 7.82. Their density-of-states mass, with all bands and valleys, is 11.1 mₑ. Two bands meet at the edge, to within 5 meV.", "Holes, whose edge lies at the zone-boundary point k = (0.5, 0.5, 0.5): 13.5 mₑ at 4° from the normal to the bc plane, 74 at 4° from c and 130 along b, with a harmonic mean of 31.5. Their density-of-states mass, with all bands and valleys, is 21.9 mₑ. Two bands meet at the edge, to within 5 meV.", "The remaining notes are on the crystal's structure and ground state.", "Its volume ends 5% smaller than in the measured structure from which it began. The calculation leaves out thermal and zero-point expansion.", "Another structure of this formula, in space group P2_12_12_1, made of separate C₅H₅ON molecules, lies 56 meV per atom below the crystal.", "In our tests on crystals of molecules, so narrow a gap in r²SCAN+rVV10 was typically 25 to 40% narrower than HSE06's, which may itself be too narrow."], "on_the_method": {"known_error": "We have no test on crystals of molecules or on bands as narrow as its electrons' and holes', whose masses depend strongly on the functional, and whose real carriers often hop as small polarons."}}, "run_times": {"this_property": ["r²SCAN+rVV10 single point with band energies, 5 runs (48 atoms, 24 k-points): from 11 s (bands at 39 k-points) to 31 s (bands at 320 k-points) on 16 vCPUs (AMD EPYC), summing to 97 s.", "BoltzTraP2, band interpolation and Boltzmann transport (48 atoms, 4 bands, 304 irreducible k-points): 3 s on 4 vCPUs (Intel Xeon).", "Together these used 26 vCPU-minutes."]}}